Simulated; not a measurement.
{"formula": "AcSF", "space_group": "P4/nmm", "property": "point defect", "of": {"defect": "S on F's site"}, "method": {"name": "HSE06 supercell at one k-point, with the atoms held where r²SCAN left them after a search in PBEsol, and corrected for its size", "program": "VASP 6.6.1, with our DFT code for the band gap and the permittivities, and pydefect 0.10.1 for the correction", "known_error": "This sort of defect wasn't checked systematically, but donors' levels deeper than 0.1 eV were 0.3 eV from measured ones on average, and anion vacancies' 0.5 eV."}, "notes": ["Charges from +3 to −1 were calculated, in a supercell of 48 atoms whose images lie 11.0 Å apart. There, at one mean-value k-point, away from Γ, VASP relaxed 14 defect structures with PBEsol, and then, with r²SCAN, the best at each charge that the defect held. A relaxation stops, often at its first step in the second functional, once it is predicted to gain under 4 meV more in the first or 8 meV in the second, and that gain is counted. One that runs out of steps may have up to 50 meV left. The size correction (after Kumagai and Oba) uses a static permittivity of 15.4 to 15.9 by axis.", "Only the nearest neighbours are listed, so longer bonds may be left out.", "The remaining notes are on the crystal's structure and ground state.", "The gap in r²SCAN is typically 20 to 30% too narrow, by our tests."], "caution": "Some of these results are doubtful; see the notes after them.", "structure": {"origin_choice": 2, "cell": {"a": 4.218, "c": 7.1}, "sites": [["Ac", "2c", 0.25, 0.25, 0.2299], ["S", "2c", 0.25, 0.25, 0.6566], ["F", "2a", 0.75, 0.25, 0]], "relaxed_in": "r²SCAN", "starting_structure": "a guess, made by putting other elements into another crystal's structure, and relaxing or resizing it with learned potentials"}, "values": {"host_band_gap_eV": 2.92, "stable_charges": [3, 1, -1], "further_charges_may_be_stable": true, "transition_levels": [{"charges": "+3/+1", "above_valence_band_eV": 0.25, "below_conduction_band_eV": 2.67}, {"charges": "+1/-1", "above_valence_band_eV": 1.26, "below_conduction_band_eV": 1.66}]}, "ground_state": {"method": "r²SCAN", "program": "our DFT code", "energy_above_hull_meV_per_atom": 0, "magnetic_order": "none"}, "notes_on_the_results": {"notes": ["VASP then ran HSE06 on five of the defect's structures and on the perfect cell, with the atoms held. Those are the states that were stable in r²SCAN or might become so, and the hybrid hasn't tested any other charge. The valence-band top is the perfect cell's highest level, moved by r²SCAN's step from its k-point to the true top, and the gap of 2.9 eV is HSE06's by our DFT code. These values leave out spin–orbit coupling, which narrows the ground state's gap by 0.07 eV.", "As the Fermi level rises through the gap, the defect's charge goes from +3 to +1, then −1. (+3/+1) lies 0.25 eV above the valence-band top and 2.67 eV below the conduction-band bottom. It takes more than one electron at once, and there the charge +2 lies at most 0.25 eV higher (which is what a free hole adds to the charge of +1), so the size of any negative U isn't known. (+1/−1) lies 1.26 eV above the valence-band top and 1.66 eV below the conduction-band bottom. It takes more than one electron at once (negative U), and there the charge 0 lies 0.36 eV higher.", "Counting from the valence-band top, the study from r²SCAN's energies, in the same gap, has (+3/+1) at 0.27 eV; (+1/−1) at 1.23 eV.", "At a charge of −1, it has 4 Ac at 2.80 Å, 4 F at 3.10 Å and 4 S at 3.34 Å, where F had 4 Ac at 2.67 Å, 4 F at 2.98 Å and 4 S at 3.22 Å. At a charge of +1, it has 1 S at 2.10 Å, 2 Ac at 2.84 Å and 2 F at 2.84 Å, where F had 4 Ac at 2.67 Å, 4 F at 2.98 Å and 4 S at 3.22 Å (of which 2 Ac are now 2.88 to 3.57 Å away, 3 S are now 3.43 to 3.59 Å away and 2 F are now 3.54 Å away), and lies 0.8 Å off the site. At a charge of +3, it has 2 S at 2.09 Å, 2 Ac at 2.81 Å and 2 F at 3.16 Å, where F had 4 Ac at 2.67 Å, 4 F at 2.98 Å and 4 S at 3.22 Å (of which 2 Ac are now 3.49 to 3.53 Å away, 2 S are now 3.90 Å away and 2 F are now 3.24 Å away), and lies 1.0 Å off the site.", "That near the valence-band top, and at so high a charge, (+3/+1) may not lie in the gap at all, given the error of the correction for the cell's size.", "In the study in r²SCAN, the last hole at a charge of +3 is bound hardly more deeply, if at all, than one that traps itself in the perfect crystal, which gains 0.34 eV with its self-interaction avoided. So it may belong or pass to the host, and that charge may not be stable. HSE06 often makes so wide a gap too narrow, by a few tenths of an eV or, in the widest, by over 2 eV, so levels may lie further from one edge or both than is given, and one just inside the true gap may be missed."]}, "run_times": {"this_property": ["Our DFT code, r²SCAN single point (6 atoms, 64 k-points): 4 s on 4 vCPUs (Intel Xeon).", "Our DFT code, HSE06 single point with band energies (6 atoms, 64 k-points, bands at 1 k-point): 24 s on 16 vCPUs (AMD EPYC).", "Our DFT code, r²SCAN single point with band energies (6 atoms, 144 k-points, bands at 4 k-points): 7 s on 4 vCPUs (Intel Xeon).", "Our DFT code, r²SCAN DFPT Γ-point phonons, permittivity and Born charges with their ground state (6 atoms, 128 k-points, 128-point k-mesh for the field's response in a reduced basis, 864-point k-mesh for the sum of the electric susceptibility): 65 s on 16 vCPUs (Intel Xeon).", "pydefect, finite-size charge corrections, 24 runs: 2 to 4 s each on 4 vCPUs, summing to 56 s.", "Its runs, timed or not, include those on the perfect crystal, and the semilocal search for the defect's structures."]}}